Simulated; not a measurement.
{"material": "amorphous SiO₂/largely crystalline HfO₂ with an oxide layer of 75% Y and 25% Sc", "family": "dipole layers between amorphous silica and largely crystalline hafnia", "design": {"dopant": "Y", "codopant": "Sc", "share": 25}, "added_cations_1e14_per_cm2": {"Sc": 1.81, "Y": 5.44}, "method": "Learned potentials made this structure. NEP89 quenched the two films, and PET-MAD relaxed them, and then, with every mass set to 25 u, melted the middle of the stack at 5000 K, held it at 3200 K for 4.5 ps, cooled it to 1400 K in 9 ps and then to 100 K, and relaxed it. r²SCAN at 500 eV (PAW, Γ point, dipole correction) then relaxed it for up to 12 steps, towards 0.12 eV/Å. Atoms tagged 0 stayed where the potentials put them, and those tagged 2 moved as one body. The undoped stacks' and crystalline oxides' values were calculated beforehand in the DFT code, with the same PAW files. A threshold shift is the vacuum step of a blank, which is the same stack with a layer of HfO₂, less this stack's.", "check_against_measurements": "This method missed its check: for six elements, differences between mean shifts were 0.32 V off, where 0.25 was allowed and predicting no change gives 0.44. That supports a large change's direction, and not its size. The other quantities are unchecked. Measured with Sc alone, in other stacks: −0.05 V for a whole film of its oxide, with fixed charge taken out (Adachi et al., ECS Transactions 11(4), 157, 2007). Measured with Y alone, in other stacks: −0.14 V for 0.1 nm of its oxide, and −0.22 V for 0.7 nm (Zheng et al., IEEE Transactions on Electron Devices, 2022).", "limits": "There is no silicon channel, gate metal or fixed charge, and the layer was put at the interface by hand. The potentials have no explicit long-range electrostatics. PET-MAD's energies favour large dipoles more than r²SCAN's do, so it probably exaggerates differences between layers. The slab's free faces can set its gap. The melt's height is fixed by an assumed volume for each oxide, which the added thickness mostly repeats.", "note": "This is one small glass. Its step scatters from glass to glass by 0.6 to 1.2 V, depending on the layer, so only the mean of many is a prediction. A state's shares are as the DFT code divides it among the atoms, and another division would give other shares.", "zero_of_the_shifts": "The blank only adds HfO₂ to HfO₂, which should shift nothing, yet its vacuum step lies 0.26 ± 0.05 V from that of the stack with no layer, for an unknown cause. So the zero of these shifts is unsure by about that much, and those from the blank were mostly more negative than the measured ones.", "threshold_shift_of_all_cells_V": {"mean": -0.371, "standard_error": 0.071, "cells": 128, "mean_from_the_stack_with_no_layer": -0.106}, "r2SCAN": {"vacuum_step_hafnia_less_silica_eV": -0.965, "slab_gap_eV": 4.264, "highest_filled_state_shares": {"Si": 0.0, "O": 0.96, "Hf": 0.04, "Sc": 0.0, "Y": 0.0}, "lowest_empty_state_shares": {"Si": 0.0, "O": 0.38, "Hf": 0.6, "Sc": 0.0, "Y": 0.02}, "threshold_shift_V": -0.454, "largest_force_left_eV_per_angstrom": 0.163, "dopants": {"Sc": {"effective_coordination_number": 4.64, "oxygen_bond_angstrom": 2.032, "share_of_its_oxygens_on_Si": 0.5, "share_of_its_oxygens_on_Hf": 0.5}, "Y": {"effective_coordination_number": 5.18, "oxygen_bond_angstrom": 2.268, "share_of_its_oxygens_on_Si": 0.5, "share_of_its_oxygens_on_Hf": 0.5}}, "Si_O_Si_bridges": 39, "oxygens_on_one_Si": 18, "O_O_bonds": 0}, "structure_from_the_learned_potentials": {"cell_angstrom": [10.5, 10.5, 29.0], "elements": "Si O O Si Si Si Si O O Si Si O Si O O O O O O Si O O Si O O O O Si O Si O Si O O O O O O Si O O O Si O Si O Si Si O Si O Si Si O O Si O O O O O O O Si O Si O O O O O O O O O Hf Hf Hf O O O Hf O Hf O Hf O Hf Hf Hf O O O Hf O O Hf Hf O O Hf Hf O O O Hf O O Hf O O Hf O O O O O Hf Hf O O Hf O O Hf O O Hf Hf O O O O O O O O O O O Hf O O O O O O Sc Sc Y O O O O Y O Y O O Y O Y Y O", "tags": "00011000001101010111011001100101111101110100111110001101111001001010101012121222221222212211211211212121112211121121212211221222211121121121112211111111111111111111", "positions_angstrom": [[0.76, 0.581, 5.819], [4.452, 4.374, 7.985], [8.65, 3.185, 6.708], [0.65, 3.469, 17.132], [9.578, 3.43, 10.228], [4.683, 7.5, 6.518], [5.706, 1.906, 5.911], [0.191, 9.733, 6.526], [2.17, 0.05, 5.166], [8.631, 1.666, 6.119], [8.094, 7.287, 10.654], [3.447, 9.059, 10.184], [9.533, 9.768, 7.668], [7.454, 5.837, 14.603], [4.379, 6.017, 5.906], [10.483, 3.775, 11.494], [1.183, 1.844, 6.744], [2.036, 1.929, 11.021], [5.632, 3.959, 15.118], [4.108, 3.692, 14.604], [5.341, 3.475, 5.647], [5.74, 10.125, 9.17], [7.016, 4.575, 11.327], [3.704, 10.429, 7.421], [3.813, 7.754, 7.874], [5.689, 0.054, 11.809], [1.317, 8.478, 12.102], [9.352, 4.511, 7.312], [2.787, 3.875, 6.008], [8.277, 7.207, 14.865], [4.206, 8.718, 5.528], [6.975, 4.308, 14.277], [10.069, 9.923, 9.21], [0.634, 4.734, 16.147], [3.512, 4.964, 13.74], [6.369, 4.219, 12.742], [7.197, 1.58, 5.369], [7.224, 8.638, 11.064], [4.51, 4.891, 9.545], [8.097, 3.417, 10.958], [8.646, 0.603, 7.361], [3.501, 3.935, 10.431], [1.56, 3.396, 6.956], [2.054, 3.38, 8.501], [3.231, 7.702, 9.392], [8.007, 8.358, 13.753], [0.857, 7.286, 11.052], [2.751, 2.611, 9.77], [1.63, 7.329, 9.599], [7.62, 7.162, 7.667], [9.89, 1.242, 5.126], [4.726, 0.668, 8.452], [6.596, 10.107, 10.546], [1.023, 2.746, 13.854], [8.622, 8.436, 7.664], [9.507, 0.483, 10.327], [7.408, 6.89, 9.23], [3.918, 1.528, 9.502], [5.981, 4.592, 10.102], [9.582, 4.357, 8.908], [0.354, 4.46, 6.676], [9.908, 0.296, 11.886], [4.675, 0.869, 5.192], [4.265, 4.461, 6.36], [9.92, 1.934, 9.733], [3.661, 10.243, 5.796], [4.08, 6.39, 9.95], [8.454, 5.859, 7.083], [7.866, 7.754, 16.375], [5.608, 1.663, 7.528], [1.474, 6.018, 11.89], [6.298, 7.531, 6.78], [10.186, 5.045, 20.221], [6.478, 1.632, 23.872], [2.086, 7.228, 18.05], [5.04, 1.63, 22.346], [3.872, 0.997, 18.395], [10.296, 5.126, 22.342], [6.152, 10.379, 22.059], [8.923, 5.125, 23.81], [3.627, 6.886, 21.867], [10.29, 1.63, 22.343], [9.718, 7.414, 10.774], [5.038, 8.632, 22.352], [3.625, 10.384, 21.864], [7.626, 10.379, 23.444], [8.885, 3.37, 21.859], [0.718, 6.679, 19.605], [7.628, 6.878, 23.444], [7.629, 3.375, 23.442], [3.25, 0.363, 16.523], [3.232, 3.236, 15.869], [3.667, 8.636, 23.824], [0.733, 6.699, 16.288], [4.346, 8.495, 12.873], [8.878, 6.88, 21.86], [1.034, 0.118, 19.768], [6.681, 10.367, 19.934], [1.226, 8.631, 23.871], [5.271, 8.782, 20.267], [2.376, 6.88, 23.449], [6.052, 3.276, 19.687], [6.161, 3.379, 22.051], [5.14, 1.42, 20.272], [8.169, 10.254, 16.749], [9.156, 3.304, 19.642], [0.912, 3.378, 22.051], [6.484, 5.126, 23.872], [2.292, 1.611, 14.96], [0.279, 8.632, 20.117], [10.016, 6.891, 17.959], [2.377, 3.378, 23.445], [9.606, 3.071, 17.652], [2.675, 9.787, 18.781], [0.905, 6.88, 22.058], [7.773, 8.993, 19.019], [0.903, 10.381, 22.058], [6.352, 9.184, 16.797], [2.373, 10.381, 23.448], [8.919, 8.63, 23.814], [4.615, 8.153, 17.385], [2.734, 8.882, 16.86], [3.668, 1.631, 23.82], [3.634, 3.377, 21.863], [2.925, 3.74, 19.796], [6.153, 6.881, 22.061], [1.232, 5.128, 23.871], [10.29, 8.631, 22.344], [5.045, 5.128, 22.347], [9.914, 7.064, 14.788], [7.545, 4.351, 19.165], [5.711, 0.146, 18.137], [8.875, 10.381, 21.857], [2.413, 5.675, 20.013], [4.889, 4.946, 20.189], [6.479, 8.629, 23.874], [10.354, 1.699, 20.301], [0.581, 8.887, 16.412], [1.226, 1.634, 23.873], [4.376, 3.052, 18.488], [9.327, 8.871, 17.775], [2.417, 7.418, 15.368], [3.672, 5.129, 23.816], [8.919, 1.625, 23.817], [10.293, 0.1, 18.224], [0.965, 2.004, 16.497], [1.483, 3.84, 18.442], [9.496, 1.207, 16.569], [6.149, 9.138, 13.256], [3.239, 10.286, 11.905], [5.759, 9.677, 15.076], [9.756, 0.728, 14.672], [2.038, 10.417, 13.836], [3.737, 2.399, 13.597], [9.578, 2.294, 13.146], [7.88, 0.52, 10.284], [2.048, 3.837, 12.333], [2.441, 1.674, 19.694], [7.693, 6.033, 11.577], [4.148, 7.092, 19.439], [7.603, 1.806, 19.73], [10.475, 9.444, 13.744], [2.93, 7.031, 13.315], [8.174, 3.271, 14.45]]}, "structure_after_r2SCAN": {"cell_angstrom": [10.5, 10.5, 29.0], "elements": "Si O O Si Si Si Si O O Si Si O Si O O O O O O Si O O Si O O O O Si O Si O Si O O O O O O Si O O O Si O Si O Si Si O Si O Si Si O O Si O O O O O O O Si O Si O O O O O O O O O Hf Hf Hf O O O Hf O Hf O Hf O Hf Hf Hf O O O Hf O O Hf Hf O O Hf Hf O O O Hf O O Hf O O Hf O O O O O Hf Hf O O Hf O O Hf O O Hf Hf O O O O O O O O O O O Hf O O O O O O Sc Sc Y O O O O Y O Y O O Y O Y Y O", "tags": "00011000001101010111011001100101111101110100111110001101111001001010101012121222221222212211211211212121112211121121212211221222211121121121112211111111111111111111", "positions_angstrom": [[0.76, 0.581, 5.819], [4.452, 4.374, 7.985], [8.65, 3.185, 6.708], [-0.071, 3.825, 16.996], [9.496, 3.417, 10.185], [4.683, 7.5, 6.518], [5.706, 1.906, 5.911], [0.191, 9.733, 6.526], [2.17, 0.05, 5.166], [8.631, 1.666, 6.119], [8.007, 7.256, 10.621], [3.343, 9.084, 10.16], [9.533, 9.768, 7.668], [7.236, 5.691, 14.946], [4.379, 6.017, 5.906], [10.361, 3.82, 11.445], [1.183, 1.844, 6.744], [1.942, 1.947, 10.98], [5.357, 3.841, 15.123], [3.817, 3.77, 14.612], [5.341, 3.475, 5.647], [5.707, 10.106, 9.168], [6.977, 4.555, 11.39], [3.704, 10.429, 7.421], [3.813, 7.754, 7.874], [5.661, 0.109, 11.779], [1.116, 8.577, 12.032], [9.352, 4.511, 7.312], [2.787, 3.875, 6.008], [7.588, 7.288, 14.986], [4.206, 8.718, 5.528], [6.804, 4.199, 14.492], [10.066, 9.933, 9.212], [-0.065, 5.066, 15.966], [3.365, 5.094, 13.753], [6.532, 4.104, 12.866], [7.197, 1.58, 5.369], [7.221, 8.633, 10.956], [4.453, 4.895, 9.557], [8.009, 3.38, 10.913], [8.646, 0.603, 7.361], [3.427, 3.948, 10.436], [1.56, 3.396, 6.956], [2.054, 3.38, 8.501], [3.179, 7.717, 9.375], [6.939, 8.07, 13.754], [0.748, 7.335, 10.993], [2.73, 2.609, 9.763], [1.57, 7.337, 9.566], [7.62, 7.162, 7.667], [9.89, 1.242, 5.126], [4.726, 0.668, 8.452], [6.558, 10.092, 10.554], [0.657, 2.942, 13.751], [8.622, 8.436, 7.664], [9.448, 0.498, 10.299], [7.349, 6.81, 9.201], [3.899, 1.546, 9.484], [5.871, 4.58, 10.235], [9.582, 4.357, 8.908], [0.354, 4.46, 6.676], [9.863, 0.382, 11.857], [4.675, 0.869, 5.192], [4.265, 4.461, 6.36], [9.856, 1.939, 9.678], [3.661, 10.243, 5.796], [4.014, 6.397, 9.938], [8.454, 5.859, 7.083], [7.117, 7.99, 16.404], [5.608, 1.663, 7.528], [1.338, 6.102, 11.893], [6.298, 7.531, 6.78], [9.372, 5.433, 20.125], [5.625, 2.048, 23.79], [1.397, 7.561, 17.998], [4.187, 2.046, 22.264], [3.155, 1.35, 18.427], [9.443, 5.542, 22.26], [5.299, 10.795, 21.977], [8.07, 5.541, 23.728], [2.774, 7.302, 21.785], [9.437, 2.046, 22.261], [9.631, 7.379, 10.69], [4.185, 9.048, 22.27], [2.772, 10.8, 21.782], [6.772, 10.795, 23.362], [8.032, 3.786, 21.777], [-0.062, 7.055, 19.55], [6.775, 7.294, 23.362], [6.776, 3.791, 23.36], [2.598, 0.682, 16.557], [2.844, 3.43, 15.841], [2.814, 9.052, 23.742], [0.094, 7.003, 16.266], [3.858, 8.744, 12.94], [8.025, 7.296, 21.778], [0.251, 0.528, 19.678], [5.953, 10.77, 19.898], [0.373, 9.047, 23.789], [4.51, 9.187, 20.19], [1.522, 7.296, 23.367], [5.272, 3.691, 19.637], [5.308, 3.795, 21.969], [4.354, 1.802, 20.202], [7.567, 10.557, 16.549], [8.368, 3.687, 19.516], [0.059, 3.794, 21.969], [5.631, 5.542, 23.79], [1.824, 1.862, 14.975], [-0.539, 9.036, 19.992], [9.332, 7.266, 17.86], [1.524, 3.794, 23.363], [8.918, 3.43, 17.561], [1.932, 10.145, 18.756], [0.052, 7.296, 21.976], [7.051, 9.461, 18.873], [0.05, 10.797, 21.976], [5.694, 9.511, 16.853], [1.52, 10.797, 23.366], [8.066, 9.046, 23.732], [3.931, 8.471, 17.358], [2.066, 9.227, 16.834], [2.815, 2.047, 23.738], [2.781, 3.793, 21.781], [2.126, 4.134, 19.7], [5.3, 7.297, 21.978], [0.379, 5.544, 23.789], [9.436, 9.047, 22.262], [4.192, 5.544, 22.265], [9.226, 7.487, 14.829], [6.747, 4.717, 19.001], [5.017, 0.537, 18.096], [8.022, 10.797, 21.775], [1.599, 6.044, 19.999], [4.094, 5.36, 20.114], [5.626, 9.045, 23.792], [9.54, 2.094, 20.213], [-0.007, 9.232, 16.368], [0.373, 2.05, 23.791], [3.606, 3.425, 18.453], [8.685, 9.294, 17.69], [1.72, 7.75, 15.248], [2.819, 5.545, 23.734], [8.066, 2.041, 23.735], [9.616, 0.529, 18.086], [0.311, 2.392, 16.341], [0.778, 4.299, 18.267], [8.76, 1.622, 16.24], [5.598, 9.443, 13.417], [2.728, 10.305, 11.826], [5.105, 10.106, 15.169], [9.384, 0.814, 14.534], [1.697, 10.61, 13.892], [3.362, 2.531, 13.6], [9.274, 2.37, 13.042], [7.832, 0.525, 10.258], [1.882, 3.91, 12.279], [1.638, 2.085, 19.613], [7.645, 6.012, 11.586], [3.38, 7.468, 19.388], [6.811, 2.219, 19.714], [10.322, 9.55, 13.846], [2.648, 7.125, 13.406], [7.934, 3.073, 14.806]]}, "run_times": ["melt and quench of 2 cells with the learned potential PET-MAD, 64 runs (164 atoms): 2,374 to 6,176 s each on 4 vCPUs (AMD EPYC, Intel Xeon).", "r²SCAN relaxation, 128 runs (164 atoms): 116 to 1,543 s each on 16 vCPUs (AMD EPYC, Intel Xeon).", "HSE06 single point, 4 runs (164 atoms): 417 to 856 s each on 16 vCPUs (AMD EPYC, Intel Xeon)."]}